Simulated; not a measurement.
{"formula": "Ca4Ga3", "space_group": "R-3m", "property": "relaxed structure and formation energy", "method": {"name": "r²SCAN", "program": "dft", "known_error": "On alloys and other crystals with few anions or none in our tests, it missed measured formation enthalpies by 0.05 eV per atom and volumes by 1.5% on average. Its competing phases and elements may have used any of our builds. Put on one zero, their energies agreed within 0.13 meV per atom in nine of ten, but about one magnetic run in fifty ended in another state."}, "notes": ["A learned potential took the relaxation's first steps, and DFT finished it. No distortion of lower symmetry was looked for, except any that an order of spins or orbitals brings, so the crystal may be unstable against one.", "The hull is built from a list of measured and predicted phases of these elements, in the same method. Most of those were relaxed by a learned potential and then loosely by DFT, which in a few left the potential's cell as it was.", "The states at the Fermi level are averaged over about 0.1 eV.", "A label such as Ca1 counts that element's sites, in the structure's order.", "The formation energy is relative to fcc Ca and α-Ga.", "Our list of phases has no other structure of this formula, so none was compared."], "values": {"formation_energy_eV_per_atom": -0.398, "energy_above_hull_meV_per_atom": 89, "cohesive_energy_eV_per_atom": 2.8, "band_gap_eV": 0.0, "states_at_fermi_level_per_eV_per_atom": 0.52, "unenhanced_sommerfeld_coefficient_mJ_per_K2_per_mol_of_atoms": 1.21, "density_g_per_cm3": 3.16, "volume_Å3_per_atom": 27.71, "magnetic_order": "none", "dimensions_of_bonding": 3, "is_polar": false, "nearest_neighbours_Å": {"Ca–Ga": 3.13}, "neighbours": {"Ca1": "5 Ga (4 at 3.16 and 1 at 3.22 Å) and 6 Ca (3 at 3.64 and 3 at 3.66 Å)", "Ca2": "7 Ga (1 at 3.13, 3 at 3.14 and 3 at 3.15 Å) and 6 Ca (3 at 3.64 and 3 at 3.65 Å)", "Ga1": "8 Ca (6 at 3.15 and 2 at 3.16 Å)", "Ga2": "8 Ca at 3.13 to 3.22 Å"}, "shortest_distances_of_other_pairs_Å": {"Ga–Ga": 3.62}, "lowest_mixture_of_other_formulas": [{"formula": "Ca8Ga7", "space_group": "P2_13", "share_of_atoms": 0.794, "formation_energy_eV_per_atom": -0.519, "structure_is_by_analogy": true}, {"formula": "Ca28Ga11", "space_group": "Imm2", "share_of_atoms": 0.206, "formation_energy_eV_per_atom": -0.362, "structure_is_from": "the Materials Project"}], "energy_above_that_mixture_meV_per_atom": 89}, "structure": {"cell": {"a": 5.145, "c": 25.381}, "sites": [["Ca", "6c", 0, 0, 0.1246], ["Ca", "6c", 0, 0, 0.375], ["Ga", "3a", 0, 0, 0], ["Ga", "6c", 0, 0, 0.2516]], "relaxed_in": "r²SCAN", "before_relaxation": {"source": "a calculated one from the Alexandria database", "space_group": "R-3m", "cell": {"a": 5.171, "c": 25.512}, "sites": [["Ca", "6c", 0, 0, 0.1252], ["Ca", "6c", 0, 0, 0.3758], ["Ga", "3a", 0, 0, 0], ["Ga", "6c", 0, 0, 0.2521]]}}, "notes_on_the_results": {"notes": ["No lower state came from starting with parallel or opposed spins."]}, "run_times": {"relaxation_and_ground_state": ["The learned potential PET-MAD, first guess at the structure, which DFT may not use (7 atoms): 11 s on 4 vCPUs (AMD EPYC).", "r²SCAN single point, 9 runs: from 7 s (7 atoms, 200 k-points, light settings) to 21 s (7 atoms, 196 k-points, spin-polarised, light settings) on 4 vCPUs, summing to 2.1 min.", "r²SCAN single point, 2 runs (14 atoms, 100 k-points, spin-polarised, light settings): 11 to 15 s each on 16 vCPUs (AMD EPYC).", "r²SCAN relaxation (7 atoms, 196 k-points, 4 steps): 13 s on 4 vCPUs (AMD EPYC).", "r²SCAN single point with band energies (7 atoms, 256 k-points, bands at 150 k-points): 6 s on 16 vCPUs (AMD EPYC).", "Together these used 18 vCPU-minutes."]}}